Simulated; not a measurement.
{"formula": "AgSb2TeS3", "space_group": "R-3m", "property": "lattice thermal conductivity", "of": {"temperature_K": 300}, "method": {"name": "harmonic phonons by finite displacements in r²SCAN+rVV10", "program": "Our DFT code for the forces and phonopy 4.13 for the interpolation, with our own scripts for the force constants and sums", "known_error": "In our tests of r²SCAN, 11 of 136 crystals with a measured structure had an imaginary mode, and in 7 crystals whose lowest mode was at 20i to 73i cm⁻¹, VASP's lay within 9 cm⁻¹ of it."}, "notes": ["The electrons are smeared by 0.15 eV, which weakens any anomaly that comes from the Fermi surface.", "In a metal an imaginary mode can depend on the functional: in our test on a compound without moments, one of about 70i cm⁻¹ in r²SCAN was a real 75 in PBEsol.", "The k-points can move a metal's low modes far: in our tests a denser mesh raised one by half in one metal, and made a large imaginary one real in another.", "Wavevectors q are in the reciprocal axes of the conventional cell.", "The values leave out spin–orbit coupling."], "structure": {"cell": {"a": 7.933, "c": 19.776}, "sites": [["Ag", "6c", 0, 0, 0.4146], ["Sb", "3a", 0, 0, 0], ["Sb", "9d", 0.5, 0, 0.5], ["Te", "6c", 0, 0, 0.2649], ["S", "18h", 0.155, 0.845, 0.0891]], "relaxed_in": "r²SCAN+rVV10", "starting_structure": "a calculated one from the Alexandria database"}, "values": {"conductivity_W_per_m_K": null}, "ground_state": {"method": "r²SCAN+rVV10", "program": "our DFT code", "energy_above_hull_meV_per_atom": 86, "magnetic_order": "none"}, "notes_on_the_results": {"notes": ["No conductivity was calculated, since the Boltzmann equation needs every phonon to be real.", "There are imaginary modes at 2 of the 4 wavevectors that were calculated. The lowest calculated mode is 33i cm⁻¹ at q = (1/2, 0, 1/2). It has 47% of its kinetic energy on Sb, 26% on Ag, 16% on S and 12% on Te. Sb moves furthest. So the crystal, as calculated, would distort at 0 K, unless zero-point motion prevents it. Heat can make such a structure stable, which harmonic phonons can't show."]}, "run_times": {"this_property": ["Our DFT code, r²SCAN+rVV10 single point (14 atoms, 128 k-points): 13 s on 4 vCPUs (Intel Xeon).", "Our DFT code, r²SCAN+rVV10 single point, 97 runs: from 13 s (14 atoms, 128 k-points) to 5.4 min (28 atoms, 200 k-points) on 16 vCPUs, summing to 2.8 h.", "phonopy, phonon spectrum and thermal properties from given force constants (14 atoms): 2 s on 4 vCPUs (AMD EPYC).", "phonopy, phonon density of states from given force constants (14 atoms): 1 s on 4 vCPUs (AMD EPYC).", "Together these used 44 vCPU-hours."]}}